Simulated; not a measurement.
{"formula": "C10H12CdO8", "space_group": "C2/c", "property": "Bader charges", "method": {"name": "r²SCAN+rVV10, with Bader's analysis of the density", "program": "our DFT code", "known_error": "In our tests on over 100 crystals, our DFT code's and VASP's mean charges of an element differed by 0.01 e in the median, and by about 0.3 e at most, in perchlorates, where our DFT code's match a calculation with all the electrons."}, "notes": ["Sites are numbered by element in the order of the structure's list, and are given only where an element's atoms differ by 0.05 e or more.", "A Bader charge is not an oxidation state: in a salt it's usually smaller, and in an alloy it also counts how the atoms share the space.", "Our own script averages the atoms' charges, and gives any maximum of the density on a bond between two like atoms of a non-metal or metalloid to those atoms.", "The remaining notes are on the crystal's structure and ground state.", "The gap in r²SCAN+rVV10 is typically 20 to 30% too narrow, by our tests."], "structure": {"cell": {"a": 11.774, "b": 5.361, "c": 17.832, "beta": 95.59}, "sites": [["Cd", "4e", 0, 0.1881, 0.25], ["H", "8f", 0.04, 0.2074, 0.4875], ["H", "8f", 0.0537, 0.2239, 0.6671], ["H", "8f", 0.1308, 0.5233, 0.5724], ["H", "8f", 0.1769, 0.1098, 0.6958], ["H", "8f", 0.2328, 0.1322, 0.0886], ["H", "8f", 0.2528, 0.1829, 0.8287], ["C", "8f", 0.1312, 0.4751, 0.8322], ["C", "8f", 0.132, 0.227, 0.493], ["C", "8f", 0.1841, 0.4067, 0.5408], ["C", "8f", 0.1971, 0.0696, 0.4521], ["C", "8f", 0.2052, 0.2749, 0.8708], ["O", "8f", 0.0257, 0.4857, 0.8382], ["O", "8f", 0.095, 0.0713, 0.684], ["O", "8f", 0.1379, 0.1021, 0.9067], ["O", "8f", 0.1803, 0.3675, 0.2932]], "relaxed_in": "r²SCAN+rVV10", "starting_structure": "a measured one from the Crystallography Open Database"}, "values": {"mean_charges_e": {"Cd": 1.4, "H": 0.27, "C": 0.52, "O": -1.24}, "charges_of_unlike_sites_e": {"H1": 0.08, "H2": 0.65, "H3": 0.08, "H4": 0.65, "H5": 0.09, "H6": 0.09, "C1": 1.7, "C2": -0.01, "C3": -0.03, "C4": 0.48, "C5": 0.48, "O1": -1.26, "O2": -1.27, "O3": -1.16, "O4": -1.26}, "mean_basin_volumes_Å3": {"Cd": 15.7, "H": 4.6, "C": 8.3, "O": 15.7}}, "ground_state": {"method": "r²SCAN+rVV10", "program": "our DFT code", "energy_above_hull_meV_per_atom": 174, "magnetic_order": "none"}, "run_times": {"this_property": ["Our DFT code, r²SCAN+rVV10 single point with Bader charges (62 atoms, 96 k-points): 32 s on 16 vCPUs (AMD EPYC)."]}}